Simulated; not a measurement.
{"formula": "Y3Au3Bi4", "space_group": "I-43d", "property": "point defect", "of": {"defect": "Au on Y's site"}, "method": {"name": "HSE06 supercell at one k-point, with the atoms held where r²SCAN+rVV10 left them after a search in PBEsol, and corrected for its size", "program": "VASP 6.6.1, with our DFT code for the band gap and the permittivities, and pydefect 0.10.1 for the correction"}, "notes": ["Charges from 0 to −4 were calculated, in a supercell of 60 atoms whose images lie 10.1 Å apart. There, at one mean-value k-point, away from Γ, VASP relaxed 20 defect structures with PBEsol, and then, with r²SCAN+rVV10, the best at each charge that the defect held. A relaxation stops, often at its first step in the second functional, once it is predicted to gain under 4 meV more in the first or 8 meV in the second, and that gain is counted. One that runs out of steps may have up to 50 meV left. The size correction (after Kumagai and Oba) uses a static permittivity of 38.", "A shallow level's depth isn't the hybrid's own, since the model takes its mass and permittivity from the study in r²SCAN.", "The remaining notes are on the crystal's structure and ground state.", "Without spin–orbit coupling, the gap in r²SCAN+rVV10 of a compound of Pb, Bi or Po can be far wider than the real one, as it is in PbTe and Bi₂Te₃.", "With spin–orbit coupling a gap in r²SCAN+rVV10 is usually too narrow, so it needn't be nearer the real one than the gap without."], "caution": "Some of these results are doubtful; see the notes after them.", "structure": {"cell": {"a": 10.061}, "sites": [["Y", "12a", 0.375, 0, 0.25], ["Au", "12b", 0.875, 0, 0.25], ["Bi", "16c", 0.0904, 0.0904, 0.0904]], "relaxed_in": "r²SCAN+rVV10", "starting_structure": "a calculated one from the Alexandria database"}, "values": {"host_band_gap_eV": 0.74, "stable_charges": [0, -1, -2], "further_charges_may_be_stable": true, "transition_levels": [{"charges": "0/-1", "above_valence_band_eV": 0.0, "below_conduction_band_eV": 0.74, "kind": "shallow acceptor"}, {"charges": "-1/-2", "above_valence_band_eV": 0.03, "below_conduction_band_eV": 0.72, "kind": "shallow acceptor"}]}, "ground_state": {"method": "r²SCAN+rVV10", "program": "our DFT code", "energy_above_hull_meV_per_atom": 0, "magnetic_order": "none"}, "notes_on_the_results": {"notes": ["VASP then ran HSE06 on two of the defect's structures and on the perfect cell, with the atoms held. Those are the states that were stable in r²SCAN or might become so, with any other spin that lay lowest in PBEsol but that neither of the two could hold, and the hybrid hasn't tested any other charge. The valence-band top is the perfect cell's highest level, moved by r²SCAN's step from its k-point to the true top, and the gap of 0.7 eV is HSE06's by our DFT code. These values leave out spin–orbit coupling, which narrows the ground state's gap by 0.18 eV.", "As the Fermi level rises through the gap, the defect's charge goes from 0 to −1, then −2. (0/−1) is shallow: no deeper state of its hole was found, and a hydrogen-like model with a calculated band mass of 0.72 free-electron masses binds it by under 0.01 eV. (−1/−2) is shallow: no deeper state of its hole was found, and a hydrogen-like model with a calculated band mass of 0.72 free-electron masses binds it by roughly 0.027 eV. No positive state was found to be stable in the gap.", "Counting from the valence-band top, the study from r²SCAN+rVV10's energies, in the same gap, has (0/−1) shallow, under 0.01 eV from the valence-band top by a hydrogen-like model; (−1/−2) shallow, about 0.027 eV from the valence-band top by a hydrogen-like model.", "At a charge of −2, it has 3 Bi at 2.68 to 3.65 Å, 3 Au at 2.90 to 3.22 Å and 2 Y at 2.96 Å, where Y had 4 Au at 3.08 Å and 8 Bi at 3.41 to 3.56 Å (of which 2 Au are now 4.03 to 5.61 Å away and 5 Bi are now 3.64 to 5.57 Å away), and lies 2.5 Å off the site.", "In HSE06 some of the charge is in a band at a charge of −1, so that state is left out.", "Where Au has a partly filled d or f shell, its levels are less sure, since its structures and spins come from semilocal functionals, and a hybrid too can misplace such a shell. No run was made at a positive charge, since the search stops where PBEsol shows no level of the defect's own for more holes, so such a state isn't ruled out.", "These further numbers aren't settled. A state at a charge of −1 isn't counted, since some of the charge is in a band. If it is counted, then by HSE06's own states, at −1 and −2, (−1/−2) lies 0.22 eV above the valence-band top. The energy of so spread a hole depends on the cell. At its one k-point, the perfect crystal's highest filled level lies 0.14 eV below the valence-band top, and the hole gains up to 0.09 eV by exchange with itself.", "At a charge of −2 it has moved so far that it is really an interstitial beside a vacancy. Only the nearest neighbours are listed, so longer bonds may be left out.", "The remaining notes are on the crystal's structure and ground state.", "The ground state's band edges weren't searched for again with spin–orbit coupling, so its gap with that may be too wide."], "on_the_method": {"known_error": "This sort of defect wasn't checked systematically, but donors' levels deeper than 0.1 eV were 0.3 eV from measured ones on average, and anion vacancies' 0.5 eV."}}, "run_times": {"this_property": ["Our DFT code, r²SCAN single point, 2 runs (20 atoms): 17 s (3×3×3 k-mesh) and 31 s (5×5×5 k-mesh) on 4 vCPUs (AMD EPYC).", "Our DFT code, r²SCAN single point with band energies, 3 runs (20 atoms, 4×4×4 k-mesh): from 13 s (bands at 20 k-points) to 18 s (bands at 19 k-points) on 16 vCPUs (AMD EPYC), summing to 47 s.", "Our DFT code, r²SCAN single point with band energies (20 atoms, 32 k-points, bands at 4 k-points): 23 s on 4 vCPUs (AMD EPYC).", "Our DFT code, HSE06 single point with band energies (20 atoms, 3×3×3 k-mesh, bands at 3 k-points): 2.8 min on 16 vCPUs (AMD EPYC).", "Our DFT code, r²SCAN DFPT Γ-point phonons, permittivity and Born charges with their ground state (20 atoms, 5×5×5 k-mesh, further k-points of its own for the field's response): 4.3 min on 16 vCPUs (AMD EPYC).", "pydefect, finite-size charge corrections, 24 runs: 2 to 3 s each on 4 vCPUs (AMD EPYC), summing to 58 s.", "Its runs, timed or not, include those on the perfect crystal, and the semilocal search for the defect's structures."]}}